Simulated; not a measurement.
{"formula": "MnFeIr4Ga2", "space_group": "P4/mmm", "property": "orbital make-up of the electronic states", "method": {"name": "r²SCAN, with Löwdin's projections of the states", "program": "our DFT code", "known_error": "In our tests on 61 crystals, our DFT code and VASP agreed within 0.05 eV on a centre and 1 point on a share nine times in ten, but another choice of orbitals often changes a share by 10 to 60% of itself, and typically moves a centre by 0.1 eV, or by 0.3 for an early metal's d and 0.7 for a metal's p."}, "notes": ["Our DFT code projects the states on free atoms' orbitals, made orthogonal by Löwdin's method, and our own script averages over energy, so counts and shares are approximate.", "A shell's centre is the mean energy of the middle 80% of its filled states, over all its element's atoms, and its marks are the means around their 10% and 90% points. Its count includes its share of the bonds, so a formally empty shell has one too.", "Energies are from the Fermi level, and states are counted down to −12 eV, or −17 for Ga 4s and Ga 4p. A shell may have gaps between its marks, so its centre is a mean and needn't be a level. Weight in a distant band can pull a mark far out, and the centre too.", "Densities of states are of both spins, and are converged to about 5%, except beside narrow peaks and in dips. Those at the Fermi level are averaged over about 0.1 eV, so beside a steep edge they take in its tail.", "The rest of the states lies in shells that aren't named, such as most elements' outer s, or in no orbital, as between the atoms. Most metals' empty p shells aren't projected on, so their neighbours' counts and shares take in part of that weight.", "These states are calculated without spin–orbit coupling, which would split Ir 5d.", "The remaining notes are on the crystal's structure and ground state.", "r²SCAN can give a metal moments that are too large, or that the real one lacks, and can choose the wrong order."], "structure": {"cell": {"a": 4.271, "c": 6.044}, "sites": [["Mn", "1a", 0, 0, 0], ["Fe", "1d", 0.5, 0.5, 0.5], ["Ir", "4i", 0, 0.5, 0.254], ["Ga", "1b", 0, 0, 0.5], ["Ga", "1c", 0.5, 0.5, 0]], "relaxed_in": "r²SCAN", "starting_structure": "a calculated one from the Open Quantum Materials Database"}, "values": {"filled_shells": {"Mn 3d": {"electrons_per_atom": 5.5, "centre_eV": -2.77, "lower_mark_eV": -5.1, "upper_mark_eV": -0.8}, "Fe 3d": {"electrons_per_atom": 6.4, "centre_eV": -4.19, "lower_mark_eV": -6.0, "upper_mark_eV": -1.7}, "Ir 5d": {"electrons_per_atom": 8.1, "centre_eV": -3.25, "lower_mark_eV": -5.8, "upper_mark_eV": -1.1}, "Ga 4s": {"electrons_per_atom": 1.2, "centre_eV": -8.11, "lower_mark_eV": -10.1, "upper_mark_eV": -2.9}, "Ga 4p": {"electrons_per_atom": 2.5, "centre_eV": -4.78, "lower_mark_eV": -7.5, "upper_mark_eV": -1.7}}, "states_at_the_fermi_level_per_eV_per_atom": 0.2, "mean_states_per_eV_per_atom_in_ranges_from_the_fermi_level": {"−1.5 to 0 eV": 0.6, "−0.3 to 0 eV": 0.33, "0 to 0.3 eV": 0.12, "0 to 1.5 eV": 0.6}, "shares_at_the_fermi_level_percent": {"Ir 5d": 68, "Mn 3d": 12, "Ga 4p": 7, "Fe 3d": 4, "Ga 4s": 1, "the rest": 8}, "states_at_the_fermi_level_per_eV_per_atom_of_its_element": {"Mn 3d": 0.19, "Fe 3d": 0.067, "Ir 5d": 0.27, "Ga 4s": 0.008, "Ga 4p": 0.053}}, "ground_state": {"method": "r²SCAN", "program": "our DFT code", "energy_above_hull_meV_per_atom": 0, "magnetic_order": "ferromagnetic"}, "notes_on_the_results": {"notes": ["Within 1.5 eV of the Fermi level the density of states, per eV and atom and averaged over about 0.1 eV, is highest (1.07) at +0.80 eV. Within 1.5 eV of the Fermi level it is lowest (0.079) at +0.30 eV."]}, "run_times": {"this_property": ["Our DFT code, r²SCAN single point with density of states (8 atoms, 384 k-points, 2,475-point k-mesh for the density of states, spin-polarised): 31 s on 16 vCPUs (AMD EPYC)."]}}